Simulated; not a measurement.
{"formula": "NaSn(C2O4)F·H2O", "space_group": "P-1", "property": "phonon spectrum", "method": {"name": "harmonic phonons by finite displacements in r²SCAN+rVV10", "program": "The DFT code for the forces and phonopy 4.13 for the interpolation, with our own scripts for the force constants and sums", "known_error": "In our tests of r²SCAN on insulators without moments, the highest optical frequency at Γ, without any longitudinal shift, was typically 1.3% from the measured one (91 crystals) and the entropy at 298 K 1.2% (62), with nine in ten within about 6 and 4%, but one soft polar mode was 30% too low."}, "notes": ["The force constants are from frozen waves at 8 distinct wavevectors, on a superlattice that is at least 11 Å across.", "The LO–TO splitting is from Born charges and ε∞ found by perturbation theory with r²SCAN.", "The optical frequencies at Γ are without the shift of the longitudinal modes.", "The sums over the modes are given whether or not the crystal survives to each temperature, and leave out anharmonicity and thermal expansion.", "An instability between the calculated wavevectors could be missed, as could a weak one to a uniform strain.", "The Debye temperature is that of a Debye spectrum with the same mean frequency, and can lie far from the usual one, which rests on the sound waves.", "The dispersion's lines are in the reciprocal axes of the conventional cell, and run from Γ up to the wave that doubles the primitive cell. A point with * is interpolated, which is least sure for the lowest branches, and can make a real mode imaginary. At ζ = 0 the longitudinal modes have their shift for that direction.", "Wavevectors q are in the reciprocal axes of the conventional cell.", "The values leave out spin–orbit coupling.", "The remaining notes are on the crystal's structure and ground state.", "The gap in r²SCAN+rVV10 is typically 20 to 30% too narrow, by our tests."], "caution": "The crystal's structure or ground state is in some doubt; see the notes after the results.", "structure": {"cell": {"a": 5.938, "b": 6.937, "c": 8.147, "alpha": 109.72, "beta": 108.01, "gamma": 97.42}, "sites": [["Na", "2i", 0.0843, 0.2576, 0.4847], ["Sn", "2i", 0.0822, 0.239, 0.9572], ["H", "2i", 0.3021, 0.7051, 0.8094], ["H", "2i", 0.369, 0.683, 0.633], ["C", "2i", 0.3711, 0.7765, 0.3585], ["C", "2i", 0.4756, 0.8154, 0.2168], ["O", "2i", 0.1432, 0.7642, 0.3197], ["O", "2i", 0.2492, 0.6235, 0.675], ["O", "2i", 0.2979, 0.1522, 0.7388], ["O", "2i", 0.322, 0.8082, 0.066], ["O", "2i", 0.4876, 0.2396, 0.5021], ["F", "2i", 0.0336, 0.0846, 0.1766]], "relaxed_in": "r²SCAN+rVV10", "starting_structure": "a measured one from the Crystallography Open Database"}, "values": {"has_imaginary_modes": false, "highest_frequency_cm-1": 3665, "optical_frequencies_at_gamma_cm-1": [52, 64, 70, 89, 95, 108, 111, 113, 118, 127, 127, 137, 143, 154, 163, 169, 175, 190, 192, 196, 201, 204, 209, 218, 232, 238, 241, 243, 251, 253, 264, 270, 305, 403, 406, 439, 440, 476, 490, 507, 508, 575, 582, 606, 613, 617, 621, 730, 748, 798, 806, 847, 851, 912, 912, 1324, 1324, 1439, 1441, 1613, 1615, 1630, 1638, 1672, 1674, 3412, 3412, 3651, 3652], "highest_longitudinal_frequency_at_gamma_cm-1": 3665, "frequencies_at_zone_boundary_cm-1": {"q = (0, 1/2, 0)": [23, 30, 39, 58, 60, 74, 90, 98, 103, 104, 107, 120, 132, 133, 143, 150, 151, 158, 167, 173, 182, 187, 195, 201, 209, 214, 230, 236, 240, 242, 244, 251, 256, 262, 268, 306, 403, 408, 437, 453, 491, 505, 508, 510, 582, 585, 610, 612, 621, 624, 738, 745, 802, 805, 847, 851, 912, 913, 1324, 1325, 1439, 1441, 1610, 1618, 1630, 1639, 1665, 1682, 3410, 3416, 3651, 3653], "q = (1/2, 0, 0)": [30, 53, 54, 75, 77, 82, 86, 102, 103, 114, 115, 120, 120, 128, 140, 160, 161, 170, 173, 182, 190, 194, 208, 210, 216, 220, 225, 230, 232, 236, 245, 246, 259, 271, 277, 305, 402, 403, 432, 440, 476, 489, 514, 516, 578, 585, 605, 606, 613, 631, 731, 748, 802, 810, 847, 851, 908, 909, 1329, 1332, 1442, 1444, 1618, 1621, 1642, 1662, 1676, 1709, 3411, 3418, 3650, 3652], "q = (0, 0, 1/2)": [31, 44, 50, 51, 60, 76, 81, 107, 108, 115, 117, 121, 133, 134, 135, 150, 152, 163, 167, 171, 177, 194, 199, 203, 209, 211, 225, 226, 235, 238, 255, 259, 262, 269, 279, 305, 403, 407, 440, 442, 477, 489, 509, 509, 583, 591, 607, 613, 616, 629, 740, 751, 802, 810, 848, 851, 911, 911, 1324, 1327, 1442, 1444, 1612, 1619, 1638, 1645, 1673, 1693, 3413, 3421, 3654, 3662], "q = (0, 1/2, 1/2)": [39, 43, 52, 53, 61, 78, 91, 102, 102, 109, 110, 126, 135, 137, 143, 150, 150, 157, 163, 172, 178, 199, 202, 207, 209, 210, 216, 228, 228, 234, 252, 261, 269, 272, 284, 300, 403, 407, 437, 451, 476, 496, 508, 509, 579, 604, 613, 614, 614, 621, 748, 748, 807, 808, 847, 851, 911, 912, 1324, 1328, 1441, 1442, 1611, 1615, 1640, 1641, 1663, 1688, 3412, 3424, 3656, 3656], "q = (1/2, 0, 1/2)": [45, 55, 58, 69, 81, 82, 93, 98, 103, 114, 115, 115, 133, 148, 149, 155, 161, 161, 172, 173, 187, 188, 197, 204, 216, 219, 224, 235, 235, 237, 250, 255, 256, 268, 282, 304, 404, 406, 429, 440, 476, 488, 513, 517, 580, 586, 604, 606, 612, 635, 728, 746, 805, 814, 847, 851, 908, 908, 1329, 1335, 1440, 1443, 1624, 1628, 1636, 1645, 1680, 1691, 3413, 3420, 3653, 3657], "q = (1/2, 1/2, 1/2)": [46, 54, 58, 65, 78, 87, 91, 96, 101, 108, 113, 127, 136, 141, 149, 153, 163, 166, 175, 182, 188, 189, 202, 206, 210, 215, 227, 228, 230, 240, 241, 255, 264, 272, 277, 301, 403, 406, 440, 442, 474, 490, 515, 516, 581, 586, 605, 606, 613, 631, 735, 742, 808, 811, 847, 851, 907, 909, 1329, 1334, 1441, 1442, 1623, 1631, 1635, 1636, 1668, 1699, 3409, 3422, 3653, 3654], "q = (1/2, 1/2, 0)": [47, 60, 64, 67, 82, 84, 87, 92, 107, 110, 112, 117, 119, 138, 144, 151, 161, 164, 179, 181, 188, 196, 210, 214, 217, 223, 226, 230, 232, 234, 244, 249, 254, 269, 273, 302, 400, 405, 437, 445, 477, 492, 513, 517, 580, 584, 605, 605, 617, 630, 739, 743, 805, 808, 847, 851, 908, 909, 1330, 1331, 1442, 1443, 1619, 1621, 1654, 1658, 1660, 1693, 3408, 3421, 3651, 3652]}, "dispersion_cm-1": {"(ζ, 0, 0)": {"ζ = 0": [0, 0, 0, 52, 64, 71, 89, 95, 111, 113, 115, 121, 127, 127, 137, 143, 158, 163, 175, 176, 190, 195, 196, 201, 207, 212, 218, 235, 239, 241, 250, 251, 264, 266, 302, 305, 404, 406, 439, 441, 476, 490, 508, 511, 578, 582, 606, 613, 621, 624, 730, 748, 798, 810, 847, 851, 912, 913, 1324, 1328, 1441, 1448, 1615, 1626, 1631, 1665, 1674, 1711, 3412, 3414, 3651, 3652], "ζ = 1/4*": [18, 37, 49, 70, 71, 80, 88, 98, 107, 109, 115, 123, 124, 133, 136, 146, 162, 170, 175, 180, 193, 195, 199, 204, 210, 217, 221, 228, 232, 238, 246, 249, 265, 270, 290, 305, 402, 405, 436, 440, 476, 490, 511, 513, 577, 584, 605, 609, 619, 627, 731, 748, 800, 810, 847, 851, 910, 911, 1327, 1330, 1441, 1447, 1617, 1624, 1634, 1664, 1676, 1710, 3411, 3416, 3650, 3653], "ζ = 1/2": [30, 53, 54, 75, 77, 82, 86, 102, 103, 114, 115, 120, 120, 128, 140, 160, 161, 170, 173, 182, 190, 194, 208, 210, 216, 220, 225, 230, 232, 236, 245, 246, 259, 271, 277, 305, 402, 403, 432, 440, 476, 489, 514, 516, 578, 585, 605, 606, 613, 631, 731, 748, 802, 810, 847, 851, 908, 909, 1329, 1332, 1442, 1444, 1618, 1621, 1642, 1662, 1676, 1709, 3411, 3418, 3650, 3652]}, "(0, ζ, 0)": {"ζ = 0": [0, 0, 0, 52, 64, 70, 89, 98, 111, 112, 113, 126, 127, 134, 137, 143, 154, 163, 170, 175, 190, 192, 196, 201, 205, 210, 218, 236, 241, 241, 244, 251, 255, 264, 271, 305, 404, 406, 439, 458, 490, 505, 508, 509, 582, 584, 606, 613, 621, 626, 735, 748, 798, 808, 847, 851, 912, 913, 1324, 1325, 1439, 1441, 1613, 1615, 1631, 1640, 1672, 1674, 3412, 3414, 3652, 3652], "ζ = 1/4*": [13, 20, 38, 47, 60, 75, 89, 97, 104, 109, 116, 122, 127, 131, 143, 145, 153, 162, 166, 175, 187, 189, 194, 201, 208, 212, 224, 235, 240, 242, 244, 250, 257, 262, 270, 306, 403, 407, 438, 455, 490, 505, 508, 510, 582, 585, 608, 612, 622, 625, 736, 747, 800, 807, 847, 851, 912, 913, 1324, 1325, 1439, 1441, 1611, 1617, 1630, 1639, 1667, 1679, 3411, 3415, 3651, 3653], "ζ = 1/2": [23, 30, 39, 58, 60, 74, 90, 98, 103, 104, 107, 120, 132, 133, 143, 150, 151, 158, 167, 173, 182, 187, 195, 201, 209, 214, 230, 236, 240, 242, 244, 251, 256, 262, 268, 306, 403, 408, 437, 453, 491, 505, 508, 510, 582, 585, 610, 612, 621, 624, 738, 745, 802, 805, 847, 851, 912, 913, 1324, 1325, 1439, 1441, 1610, 1618, 1630, 1639, 1665, 1682, 3410, 3416, 3651, 3653]}, "(0, 0, ζ)": {"ζ = 0": [0, 0, 0, 52, 64, 72, 89, 99, 110, 111, 113, 118, 127, 128, 137, 143, 154, 163, 169, 175, 190, 193, 196, 201, 209, 214, 218, 234, 241, 241, 251, 252, 264, 270, 281, 305, 403, 406, 439, 443, 480, 490, 508, 508, 582, 587, 606, 613, 621, 630, 743, 748, 798, 807, 847, 851, 912, 913, 1324, 1327, 1441, 1445, 1615, 1616, 1631, 1650, 1674, 1695, 3412, 3421, 3652, 3664], "ζ = 1/4*": [19, 30, 45, 51, 59, 70, 87, 103, 109, 112, 116, 118, 130, 131, 139, 145, 151, 165, 166, 174, 182, 193, 197, 202, 210, 217, 219, 231, 236, 243, 250, 255, 267, 268, 280, 305, 403, 407, 439, 442, 478, 489, 508, 509, 582, 589, 606, 613, 619, 630, 742, 750, 800, 808, 847, 851, 911, 912, 1324, 1327, 1442, 1444, 1613, 1618, 1633, 1649, 1673, 1694, 3413, 3421, 3653, 3663], "ζ = 1/2": [31, 44, 50, 51, 60, 76, 81, 107, 108, 115, 117, 121, 133, 134, 135, 150, 152, 163, 167, 171, 177, 194, 199, 203, 209, 211, 225, 226, 235, 238, 255, 259, 262, 269, 279, 305, 403, 407, 440, 442, 477, 489, 509, 509, 583, 591, 607, 613, 616, 629, 740, 751, 802, 810, 848, 851, 911, 911, 1324, 1327, 1442, 1444, 1612, 1619, 1638, 1645, 1673, 1693, 3413, 3421, 3654, 3662]}}, "density_of_states": {"bin_width_cm-1": 200, "percent_of_modes": [31, 19, 14, 9, 8, 0, 3, 3, 8, 0, 0, 0, 0, 0, 0, 0, 0, 3, 3]}, "mean_frequency_cm-1": 687, "mean_frequency_by_element_cm-1": {"Na": 185, "Sn": 120, "H": 1690, "C": 963, "O": 471, "F": 275}, "debye_temperature_of_the_mean_frequency_K": 1318, "widest_gap_cm-1": 1683, "branch_groups": [{"branches": 36, "range_cm-1": [0, 307], "kinetic_energy_percent": {"O": 48, "Na": 17, "Sn": 16, "F": 12}}, {"branches": 2, "range_cm-1": [400, 408], "kinetic_energy_percent": {"O": 92}}, {"branches": 2, "range_cm-1": [429, 458], "kinetic_energy_percent": {"F": 78, "Sn": 11}}, {"branches": 4, "range_cm-1": [474, 518], "kinetic_energy_percent": {"O": 60, "C": 35}}, {"branches": 6, "range_cm-1": [575, 646], "kinetic_energy_percent": {"H": 61, "O": 30}}, {"branches": 2, "range_cm-1": [728, 758], "kinetic_energy_percent": {"H": 70, "O": 21}}, {"branches": 2, "range_cm-1": [798, 814], "kinetic_energy_percent": {"O": 56, "H": 25, "C": 19}}, {"branches": 2, "range_cm-1": [847, 851], "kinetic_energy_percent": {"C": 88, "O": 12}}, {"branches": 2, "range_cm-1": [907, 913], "kinetic_energy_percent": {"O": 72, "C": 25}}, {"branches": 2, "range_cm-1": [1323, 1336], "kinetic_energy_percent": {"O": 53, "C": 47}}, {"branches": 2, "range_cm-1": [1438, 1450], "kinetic_energy_percent": {"C": 65, "O": 35}}, {"branches": 6, "range_cm-1": [1610, 1725], "kinetic_energy_percent": {"C": 47, "H": 31, "O": 21}}, {"branches": 2, "range_cm-1": [3408, 3435], "kinetic_energy_percent": {"H": 94}}, {"branches": 2, "range_cm-1": [3650, 3665], "kinetic_energy_percent": {"H": 94}}], "zero_point_energy_meV_per_atom": 127.7, "vibrational_free_energy_meV_per_atom": {"50 K": 127, "100 K": 125, "200 K": 115, "298 K": 98, "600 K": 18, "1000 K": -137}, "vibrational_entropy_J_per_K_mol_atoms": {"50 K": 2.1, "100 K": 6.1, "200 K": 13.4, "298 K": 19.1, "600 K": 31.6, "1000 K": 42.3}, "isochoric_heat_capacity_J_per_K_mol_atoms": {"50 K": 3.7, "100 K": 8.1, "200 K": 12.9, "298 K": 15.6, "600 K": 19.8, "1000 K": 22.0}, "isochoric_specific_heat_at_298_K_J_per_g_K": 0.704, "mean_on_site_force_constant_N_per_m": {"Na": 54, "Sn": 172, "H": 271, "C": 869, "O": 447, "F": 103}, "rms_displacement_along_one_axis_at_298_K_Å": {"Na": 0.155, "Sn": 0.141, "H": 0.202, "C": 0.137, "O": 0.16, "F": 0.151}, "rms_displacement_along_one_axis_at_0_K_Å": {"Na": 0.07, "Sn": 0.044, "H": 0.144, "C": 0.059, "O": 0.072, "F": 0.068}, "rms_displacement_by_axis_at_298_K_Å": {"Na": {"a": 0.138, "b": 0.168, "c": 0.135}, "Sn": {"a": 0.135, "b": 0.143, "c": 0.14}, "H": {"a": 0.192, "b": 0.225, "c": 0.176}, "C": {"a": 0.111, "b": 0.147, "c": 0.122}, "O": {"a": 0.128, "b": 0.183, "c": 0.133}, "F": {"a": 0.166, "b": 0.145, "c": 0.131}}}, "ground_state": {"method": "r²SCAN+rVV10", "program": "dft", "energy_above_hull_meV_per_atom": 109, "magnetic_order": "none"}, "notes_on_the_results": {"notes": ["The zone's boundary is listed only where a wave doubles the cell. The softest mode there has 48% of its kinetic energy on Sn and 27% on O.", "The remaining notes are on the crystal's structure and ground state.", "Its volume ends 6% smaller than in the measured structure from which it began."]}, "run_times": {"this_property": ["r²SCAN+rVV10 single point, 334 runs: from 10 s (24 atoms, 96 k-points) to 66 s (48 atoms, 48 k-points) on 16 vCPUs, summing to 3.2 h.", "r²SCAN DFPT permittivity and Born charges with their ground state (24 atoms, 36 k-points, further k-points of its own for the field's response): 50 s on 16 vCPUs (Intel Xeon).", "phonopy, phonon spectrum and thermal properties from given force constants (24 atoms): 13 s on 4 vCPUs (AMD EPYC).", "phonopy, phonon density of states from given force constants (24 atoms): 6 s on 4 vCPUs (AMD EPYC).", "phonopy, phonon dispersion from given force constants (24 atoms): 1 s on 4 vCPUs (AMD EPYC).", "Together these used 51 vCPU-hours."]}}